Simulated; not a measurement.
{"formula": "BiTeI", "space_group": "P3m1", "property": "relaxed structure and ground state", "method": {"name": "revPBE+D3", "program": "dft", "in_general": "The crystal is relaxed with density functional theory in a plane-wave PAW code, using revPBE+D3, with spin. That is revPBE, a GGA functional, with the D3(BJ) correction for dispersion forces. DFT starts from a learned potential's guess (PET-MAD or PET-OMat) where that lies near the starting structure, and from the starting structure too where the guess goes far. A few collinear magnetic orders are tried wherever a moment survives, and the relaxation keeps the starting symmetry unless such an order lowers it. All this is at 0 K, for perfectly ordered crystals, without zero-point energy, spin–orbit coupling or a Hubbard U.", "caveats": ["Spin–orbit coupling, which is left out, may narrow or close this gap. In our tests on 266 insulators with bismuth, pooled over methods from PBE and r²SCAN to hybrids and G₀W₀, it took 0.45 eV off the gap in the median, and up to 1.7.", "It is sometimes given in P3, a subgroup of this structure's P3m1."]}, "values": {"volume_Å3_per_atom": 36.2, "density_g_per_cm3": 7.09, "formation_energy_eV_per_atom": -0.344, "band_gap_eV": 1.15, "least_direct_gap_eV": 1.15, "magnetic_order": "none"}, "structure": {"cell": {"a": 4.311, "c": 6.746}, "sites": [["Bi", "1a", 0, 0, 0], ["Te", "1b", "1/3", "2/3", 0.2562], ["I", "1c", "2/3", "1/3", 0.6861]], "relaxed_in": "revPBE+D3", "starting_structure": "a calculated one from the Materials Project", "before_relaxation": {"space_group": "P3m1", "cell": {"a": 4.396, "c": 7.223}, "sites": [["Bi", "1a", 0, 0, 0], ["Te", "1b", "1/3", "2/3", 0.2345], ["I", "1c", "2/3", "1/3", 0.7102]]}}, "notes_on_the_results": {"notes": ["Relaxed BiTeI: space group P3m1, 3 atoms in the primitive cell, 36.20 Å³ per atom, 7.09 g/cm³", "Neighbours: Bi has 3 Te at 3.03 Å and 3 I at 3.27 Å [BiTe₃I₃ octahedron, angles 83 to 93°]. Te has 3 Bi at 3.03 Å. I has 3 Bi at 3.27 Å.", "The strongest bonds, judged by their lengths, form layers, and the shortest contact between those is Te–I at 3.82 Å.", "Formation energy: −0.344 eV per atom, from rhombohedral Bi (space group R-3m), trigonal Te (space group P3_121) and solid I₂ (space group Cmce).", "Magnetism: no moments survive from a start with parallel spins.", "Band gap (revPBE+D3): 1.15 eV, direct, at A. Spin–orbit coupling, which is left out, may narrow or close this gap. In our tests on 266 insulators with bismuth, pooled over methods from PBE and r²SCAN to hybrids and G₀W₀, it took 0.45 eV off the gap in the median, and up to 1.7."]}, "run_times": {"this_calculation": ["revPBE+D3 single point (3 atoms, 108 k-points, spin-polarised): 6 s on 4 vCPUs (Intel Xeon).", "revPBE+D3 relaxation, 3 runs (3 atoms): from 5 s (108 k-points, 2 steps) to 35 s (450 k-points, 6 steps) on 4 vCPUs (Intel Xeon), summing to 71 s.", "revPBE+D3 single point with band energies, 4 runs (3 atoms, 108 k-points): from 3 s (bands at 14 k-points) to 14 s (bands at 69 k-points) on 4 vCPUs (Intel Xeon), summing to 24 s.", "s-dftd3, D3 dispersion energies at several volumes (3 atoms): 1 s on 4 vCPUs (AMD EPYC).", "Together these used 6.8 vCPU-minutes."]}}